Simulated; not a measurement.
{"formula": "Y6Fe2Al", "space_group": "Immm", "property": "altermagnetism and spin splitting", "method": {"name": "r²SCAN", "program": "dft", "known_error": "Its classing of a given order agreed with a second analysis for all 137 antiferromagnets in our tests, so it is as sure as the calculated order and structure."}, "notes": ["These values belong to the calculated collinear order, which may well not be the real one, and another order would have others.", "The remaining notes are on the crystal's structure and ground state.", "r²SCAN puts the magnetic metals Cr, Fe and Co too low in energy beside many of their compounds, so one that has been made can seem unstable, most of all where that element is among its competing phases.", "r²SCAN can give a metal moments that are too large, or that the real one lacks, and can choose the wrong order."], "caution": "The crystal's structure or ground state is in some doubt; see the notes after the results.", "structure": {"cell": {"a": 9.547, "b": 9.65, "c": 10.088}, "sites": [["Y", "8l", 0, 0.2968, 0.2347], ["Y", "8m", 0.2036, 0, 0.1841], ["Y", "8n", 0.2789, 0.3155, 0], ["Fe", "4g", 0, 0.1196, 0], ["Fe", "4i", 0, 0, 0.3912], ["Al", "2b", 0, 0.5, 0.5], ["Al", "2d", 0.5, 0, 0.5]], "relaxed_in": "r²SCAN", "starting_structure": "a calculated one from the Alexandria database"}, "values": {"is_altermagnet": false, "largest_spin_moment_within_a_sphere_μB": 2.39}, "ground_state": {"method": "r²SCAN", "program": "dft", "energy_above_hull_meV_per_atom": 43, "magnetic_order": "antiferromagnetic", "kind_of_order_is_decided_in_this_method": false}, "notes_on_the_results": {"notes": ["In the calculated order, spins are parallel out to 4.11 Å, and opposed in all of the Fe1–Fe2 pairs at 6.12 Å and in none at 6.25 Å. An element's sites are numbered as they come in the structure. The real crystal's pattern can be another.", "It isn't an altermagnet, since a translation takes one spin's atoms to the other's, which makes the two spins' bands the same at every k-point. None of the orders that were searched is one.", "The remaining notes are on the crystal's structure and ground state.", "The magnetic order is undecided, since the lowest states are too close to rank with confidence."]}}